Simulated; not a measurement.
{"formula": "Tl3PaTe4", "space_group": "Cmmm", "property": "spin–orbit splittings at the band edges", "method": {"name": "r²SCAN with spin–orbit coupling", "program": "dft", "known_error": "In our tests on 11 semiconductors with no atom heavier than tellurium, r²SCAN's split-off energies were typically 5% under the measured ones (in Carrier and Wei, arXiv:cond-mat/0403409), while its gaps are usually too narrow, and its spin splittings have had only one test against measurement (Sakano et al., arXiv:1205.3005)."}, "notes": ["The bands, and so the gap, were made self-consistent with spin–orbit coupling, with no atom moved.", "The remaining notes are on the crystal's structure and ground state.", "Few compounds of Pa have been made, so a missing competing phase is likelier than usual.", "With spin–orbit coupling a gap in r²SCAN+rVV10 is usually too narrow, so it needn't be nearer the real one than the gap without."], "caution": "The crystal's structure or ground state is in some doubt; see the notes after the results.", "structure": {"cell": {"a": 9.675, "b": 13.178, "c": 4.516}, "sites": [["Tl", "2a", 0, 0, 0], ["Tl", "4f", 0.25, 0.25, 0.5], ["Pa", "2b", 0.5, 0, 0], ["Te", "4h", 0.2842, 0, 0.5], ["Te", "4i", 0, 0.2776, 0]], "relaxed_in": "r²SCAN+rVV10", "starting_structure": "a calculated one from the Alexandria database"}, "values": {"r²SCAN_gap_without_the_coupling_eV": 0.16, "r²SCAN_gap_with_the_coupling_eV": 0.0}, "ground_state": {"method": "r²SCAN+rVV10", "program": "dft", "energy_above_hull_meV_per_atom": 6, "magnetic_order": "none"}, "notes_on_the_results": {"notes": ["With the coupling any gap is under 0.05 eV in this functional, so there are no band edges to tell of.", "HSE06 with the coupling keeps a gap, of 0.40 eV.", "The remaining notes are on the crystal's structure and ground state.", "In r²SCAN+rVV10, a gap as narrow as this crystal's is often half the real one, or less.", "Spin–orbit coupling takes the ground state's density of states at the Fermi level from 0.00 to 0.45 per eV per atom."]}, "run_times": {"this_property": ["r²SCAN single point, 2 runs (8 atoms): 11 s (32 k-points) and 18 s (120 k-points) on 4 vCPUs (Intel Xeon).", "r²SCAN single point with band energies (8 atoms, 105 k-points, bands at 87 k-points): 11 s on 16 vCPUs (Intel Xeon).", "r²SCAN single point with band energies (8 atoms, 105 k-points, bands at 16 k-points): 22 s on 4 vCPUs (Intel Xeon).", "r²SCAN+SOC single point with band energies (8 atoms, 54 k-points, with a search for the band edges over many further k-points): 16 s on 16 vCPUs (Intel Xeon).", "Together these used 11 vCPU-minutes."]}}